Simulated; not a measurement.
{"formula": "Li3Er2YSe6", "space_group": "C2/m", "property": "Bader charges", "method": {"name": "r²SCAN, with Bader's analysis of the density", "program": "our DFT code", "known_error": "In our tests on ten compounds of lanthanides with 4f in the core, our DFT code's charge on the lanthanide was 0.03 to 0.08 e higher than VASP's, and no other element's differed by more."}, "notes": ["A Bader charge is not an oxidation state: in a salt it's usually smaller, and in an alloy it also counts how the atoms share the space.", "Our own script averages the atoms' charges, and gives any maximum of the density on a bond between two like atoms of a non-metal or metalloid to those atoms.", "The remaining notes are on the crystal's structure and ground state.", "Er is calculated as trivalent, with its 4f electrons held in the core, so their moment and levels are left out. Its PAW file is pslibrary's, regenerated with an added f projector that was set by agreement with VASP.", "The gap in r²SCAN is usually too narrow, but the 4f levels that are left out, above all Pr's and Tb's, can really lie inside a wide gap, and make the real one narrower still."], "values": {"mean_charges_e": {"Li": 0.91, "Er": 1.9, "Y": 1.96, "Se": -1.41}, "mean_basin_volumes_Å3": {"Li": 4.1, "Er": 15.3, "Y": 14.9, "Se": 36.0}}, "structure": {"cell": {"a": 6.987, "b": 12.101, "c": 6.886, "beta": 109.77}, "sites": [["Li", "2a", 0, 0, 0], ["Li", "4g", 0, 0.333, 0], ["Er", "4h", 0, 0.1666, 0.5], ["Y", "2d", 0, 0.5, 0.5], ["Se", "4i", 0.2474, 0, 0.7504], ["Se", "8j", 0.2486, 0.168, 0.25]], "relaxed_in": "r²SCAN", "starting_structure": "a calculated one from the Alexandria database"}, "ground_state": {"method": "r²SCAN", "program": "our DFT code", "energy_above_hull_meV_per_atom": 0, "magnetic_order_without_4f_moments": "none"}, "run_times": {"this_property": ["Our DFT code, r²SCAN single point with Bader charges (12 atoms, 135 k-points): 15 s on 4 vCPUs (AMD EPYC)."]}}